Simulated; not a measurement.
{"formula": "NaHgInCl6", "space_group": "P-31c", "property": "electric field gradients and quadrupole couplings", "method": {"name": "r²SCAN+rVV10", "program": "dft", "known_error": "These runs use's own PAW data, which differ from the ground state's."}, "notes": ["The gradients are for atoms at rest. Vzz is the tensor's principal value of largest size. A coupling is the size of eQVzz/h, for the isotope's tabulated quadrupole moment Q (Stone, IAEA, INDC(NDS)-0833, 2021).", "Spin–orbit coupling is left out, which can move the gradients at and beside Hg and In. In our tests it moved some heavy elements' by next to nothing, and Bi's in Bi₂Se₃ by over half.", "We haven't compared a gradient at Hg with measurement, so the known error doesn't cover it.", "The remaining notes are on the crystal's structure and ground state.", "The gap of a halide in r²SCAN+rVV10 is typically 25 to 35% too narrow, by our tests."], "structure": {"cell": {"a": 6.626, "c": 12.016}, "sites": [["Na", "2b", 0, 0, 0], ["Hg", "2c", "1/3", "2/3", 0.25], ["In", "2d", "2/3", "1/3", 0.25], ["Cl", "12i", 0.0167, 0.3603, 0.6285]], "relaxed_in": "r²SCAN+rVV10", "starting_structure": "a calculated one from the Alexandria database"}, "values": {"sites": {"Na": {"Vzz_1e21_V_per_m2": -0.037, "asymmetry": 0.0, "isotope": "23Na", "quadrupole_coupling_size_MHz": 0.094, "highest_NQR_line_MHz": 0.047}, "Hg": {"Vzz_1e21_V_per_m2": 3.43, "asymmetry": 0.0, "Vzz_axis": "along c", "isotope": "201Hg", "quadrupole_coupling_size_MHz": 32.1, "highest_NQR_line_MHz": 16.0}, "In": {"Vzz_1e21_V_per_m2": 0.21, "asymmetry": 0.0, "isotope": "115In", "quadrupole_coupling_size_MHz": 3.86, "highest_NQR_line_MHz": 0.644}, "Cl": {"Vzz_1e21_V_per_m2": -11.8, "asymmetry": 0.46, "isotope": "35Cl", "quadrupole_coupling_size_MHz": 23.4, "highest_NQR_line_MHz": 12.1}}}, "ground_state": {"method": "r²SCAN+rVV10", "program": "dft", "energy_above_hull_meV_per_atom": 10, "magnetic_order": "none"}, "run_times": {"this_property": ["r²SCAN+rVV10 single point with electric field gradients (18 atoms, 108 k-points): 46 s on 4 vCPUs (Intel Xeon)."]}}